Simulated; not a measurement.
{"formula": "Fe5P6TeO24", "space_group": "P1", "property": "magnetic ground state among collinear orders", "method": {"name": "r²SCAN+U (U = 2.5 eV on Fe)", "program": "dft", "known_error": "On oxides and halides with a U in our tests, it told rightly whether a magnet has a net moment or is an antiferromagnet in 158 of 184, missed measured ordered moments by 0.3 μB on average, and gave an order to 10 of 11 that really have none. Its competing phases and elements may have used any of our builds. Put on one zero, their energies agreed within 0.13 meV per atom in nine of ten, but about one magnetic run in fifty ended in another state."}, "notes": ["The moments are spins alone, and a site's is that within a sphere whose radius is about 0.4 of its atom's shortest bond.", "A label such as Fe1 counts that element's sites, in the structure's order.", "The values with spin–orbit coupling rest on a further run, with no atom moved and the spins started along c. All the others leave it out.", "In our tests on oxides, the gap in r²SCAN with a U missed measured ones by 0.5 eV on average, and was about as often too wide as too narrow.", "With a U, an order of the d orbitals can distort a crystal far more than it really does."], "caution": "Some of these results are doubtful; see the notes after them.", "values": {"magnetic_order": "ferrimagnetic", "kind_of_order_is_decided_in_this_method": true, "net_moment_μB_per_formula_unit": 4.0, "magnetisation_T": 0.1, "site_moments_μB": {"Fe1": 3.55, "Fe2": 4.02, "Fe3": -4.02, "Fe4": 3.54, "Fe5": -4.03, "Te": 0.11, "O16": 0.12, "O1": 0.11, "O20": 0.11, "O3": 0.07, "O18": 0.07, "O23": 0.07, "O12": -0.07, "O4": -0.06, "O8": -0.06, "O21": -0.07, "O17": -0.07, "O13": -0.07, "O5": 0.08, "O9": 0.08, "O24": 0.08, "O7": 0.07, "O2": 0.07, "O22": 0.08, "O14": -0.04, "O10": -0.04}, "with_spin_orbit": {"sizes_of_spin_moments_μB": {"Fe": {"from": 3.54, "to": 4.03}}, "net_spin_moment_μB_per_formula_unit": 4.0}, "without_it_on_the_same_k_points": {"sizes_of_spin_moments_μB": {"Fe": {"from": 3.54, "to": 4.03}}, "net_spin_moment_μB_per_formula_unit": 4.0}, "list_of_orders": [{"order": "spins opposed in none of the Fe1–Fe2 pairs at 2.90 Å, none of the Fe3–Fe4 pairs at 3.00 Å, all of the Fe2–Fe3 pairs at 4.32 Å and all at 5.58 Å", "energy_meV_per_magnetic_atom": -23}, {"order": "the ground state's order (spins opposed in none of the Fe1–Fe2 pairs at 2.90 Å, all of the Fe3–Fe4 pairs at 3.00 Å, all of the Fe2–Fe3 pairs at 4.32 Å and all at 5.58 Å)", "energy_meV_per_magnetic_atom": -23}, {"order": "spins opposed in all of the Fe1–Fe2 pairs at 2.90 Å, all of the Fe3–Fe4 pairs at 3.00 Å, none of the Fe2–Fe3 pairs at 4.32 Å and none at 5.58 Å", "energy_meV_per_magnetic_atom": -20}, {"order": "parallel spins", "energy_meV_per_magnetic_atom": 0}]}, "structure": {"cell": {"a": 8.462, "b": 8.513, "c": 8.528, "alpha": 60.98, "beta": 61.19, "gamma": 61.21}, "sites": [["Fe", "1a", 0, 0, 0], ["Fe", "1a", 0.1384, 0.1408, 0.1424], ["Fe", "1a", 0.3497, 0.3486, 0.351], ["Fe", "1a", 0.4951, 0.4947, 0.4972], ["Fe", "1a", 0.6402, 0.6417, 0.6433], ["P", "1a", 0.0507, 0.4445, 0.7428], ["P", "1a", 0.2486, 0.9487, 0.5387], ["P", "1a", 0.4425, 0.7415, 0.0519], ["P", "1a", 0.5354, 0.249, 0.9502], ["P", "1a", 0.7421, 0.0494, 0.4436], ["P", "1a", 0.946, 0.5352, 0.2512], ["Te", "1a", 0.8489, 0.8494, 0.852], ["O", "1a", 0.0354, 0.5969, 0.8068], ["O", "1a", 0.047, 0.2571, 0.9091], ["O", "1a", 0.0786, 0.9389, 0.7399], ["O", "1a", 0.1046, 0.5002, 0.3103], ["O", "1a", 0.1808, 0.9874, 0.385], ["O", "1a", 0.248, 0.4213, 0.5905], ["O", "1a", 0.2529, 0.9059, 0.0512], ["O", "1a", 0.3053, 0.107, 0.5074], ["O", "1a", 0.3828, 0.1803, 0.9856], ["O", "1a", 0.4003, 0.752, 0.5685], ["O", "1a", 0.4203, 0.586, 0.2455], ["O", "1a", 0.5014, 0.3041, 0.1099], ["O", "1a", 0.5106, 0.6765, 0.8879], ["O", "1a", 0.5625, 0.4038, 0.7557], ["O", "1a", 0.5888, 0.245, 0.4204], ["O", "1a", 0.5929, 0.8074, 0.0399], ["O", "1a", 0.6753, 0.8874, 0.5049], ["O", "1a", 0.7382, 0.0806, 0.9397], ["O", "1a", 0.7484, 0.562, 0.4037], ["O", "1a", 0.8061, 0.0317, 0.5976], ["O", "1a", 0.8894, 0.5098, 0.6729], ["O", "1a", 0.9084, 0.0504, 0.2562], ["O", "1a", 0.9374, 0.7372, 0.0828], ["O", "1a", 0.9831, 0.3844, 0.1812]], "relaxed_in": "r²SCAN+U (U = 2.5 eV on Fe)", "starting_structure": "a calculated one from the Materials Project"}, "ground_state": {"method": "r²SCAN+U", "program": "dft", "energy_above_hull_meV_per_atom": 62}, "notes_on_the_results": {"notes": ["By their coarse meshes of k-points, the list's energies can be several meV off.", "The crystal's structure is within 0.1 Å of space group R3.", "The crystal's relaxation began in space group R3 with 36 atoms in the primitive cell, and didn't keep that symmetry.", "Spins are parallel out to 2.90 Å, and opposed in all of the Fe3–Fe4 pairs at 3.01 Å and in all of the Fe4–Fe5 pairs at 3.02 Å.", "This is the lowest state found from 43 collinear starts. The list's distances and energies, per Fe, are from rougher runs with fewer k-points, on the structure relaxed from parallel spins. With the two compared states relaxed and with the full k-points, this state lies 24 meV per Fe below parallel spins. The order that is lowest in the list has no final run to set against this one, so the pattern of the opposed spins is in doubt. The list leaves out further states, from −19.9 up.", "The electrons with a U may settle in several states, and this is the lowest that a search found in this cell. The orbitals with a U have less symmetry than the starting structure, and the atoms were free to follow.", "The ground state's band edges weren't searched for again with spin–orbit coupling, so its gap with that may be too wide."]}}